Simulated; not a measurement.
{"formula": "MgHg4Se5", "space_group": "I-4m2", "property": "surface energy and work function", "of": {"face": "(1 0 3)", "terminations": ["Hg, with Se at 0.61 Å, Hg at 0.77 Å, Se at 1.38 Å, Hg at 1.54 Å, Se at 2.15 Å and Hg at 2.31 Å beneath it as cut", "Se, with Mg at 0.54 Å beneath it as cut"]}, "method": {"name": "r²SCAN+rVV10 on a slab", "program": "dft", "known_error": "In our r²SCAN tests, work functions were 0.2 eV too low on average and up to 0.7 (37 faces of 16 crystals), and five elements' mean surface energies within 21% of measurement; compounds' are untested."}, "notes": ["The surface stress is rough: in our test on one face of a metal, it went from 0.8 to 1.9 N/m with the mesh and the thickness.", "The cut breaks 5.6 Hg–Se (2.66 to 2.67 Å) and 1.4 Mg–Se (2.57 Å) bonds per nm², for the two new faces together.", "The slab's two sides differ, so its energy and stress are their means, and any pair of numbers is in the order of the terminations.", "The slab is bare and stoichiometric. A learned potential (PET-OMat) chose its cut and starting positions, from which r²SCAN+rVV10 relaxed it, with its middle held. A reconstruction may have been missed, and no other thickness was tried.", "The values leave out spin–orbit coupling."], "caution": "The crystal's structure or ground state is in some doubt; see the notes after the results.", "structure": {"cell": {"a": 4.322, "c": 30.379}, "sites": [["Mg", "2a", 0, 0, 0], ["Hg", "4e", 0, 0, 0.199], ["Hg", "4e", 0, 0, 0.403], ["Se", "2c", 0, 0.5, 0.25], ["Se", "4f", 0, 0.5, 0.0457], ["Se", "4f", 0, 0.5, 0.6481]], "relaxed_in": "r²SCAN+rVV10", "starting_structure": "a calculated one, made by putting other elements into a structure from the Materials Project or the Crystallography Open Database and relaxing it with the learned potential PET-OMat", "slab": {"atoms": 30, "thickness_A": 11.9, "surface_cell": {"a": 4.32, "b": 16.66, "gamma": 97.5}}}, "values": {"mean_surface_energy_J_per_m2": 0.56, "work_function_eV": [4.3, 6.28], "mean_tensile_surface_stress_averaged_over_directions_N_per_m": -0.1, "outer_atoms_move_out_from_slab_middle_A": [{"Hg": -0.6}, {"Se": 0.13}]}, "ground_state": {"method": "r²SCAN+rVV10", "program": "dft", "energy_above_hull_meV_per_atom": 31, "magnetic_order": "none"}, "notes_on_the_results": {"notes": ["Another cut of this face gives 0.55 J/m², as the mean of its two sides.", "The remaining notes are on the crystal's structure and ground state.", "The ground state's bands, in r²SCAN+rVV10, touch or overlap only slightly, and that functional can close a real gap."]}, "run_times": {"this_property": ["The learned potential PET-OMat, first guess at the structure, which DFT may not use (10 atoms): 8 s on 4 vCPUs (Intel Xeon).", "The learned potential PET-OMat, screening and relaxations of candidate slabs, 3 runs (at most 112 atoms): from 62 s (1 face) to 6.8 min (14 faces) on 16 vCPUs (AMD EPYC), summing to 9.4 min.", "r²SCAN+rVV10 relaxation in a fixed cell, 6 runs (cell with vacuum): from 44 s (20 atoms, 36 k-points, 5 steps) to 2.6 min (30 atoms, 27 k-points, 6 steps) on 16 vCPUs (AMD EPYC), summing to 12 min.", "r²SCAN+rVV10 single point, 9 runs: from 41 s (20 atoms, 81 k-points, cell with vacuum) to 1.9 min (30 atoms, 52 k-points, cell with vacuum) on 16 vCPUs (AMD EPYC), summing to 14 min.", "r²SCAN+rVV10 single point with band energies, 4 runs (cell with vacuum): from 53 s (20 atoms, 81 k-points, bands at 20 k-points) to 2.8 min (30 atoms, 52 k-points, bands at 24 k-points) on 16 vCPUs (AMD EPYC), summing to 7.1 min.", "Together these used 11 vCPU-hours.", "These runs were for 6 cuts of its faces together."]}}